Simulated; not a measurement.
{"formula": "Ti2Mn2RuIrSi2", "space_group": "P-4m2", "property": "magnetic ordering temperature, exchange couplings and magnons", "method": {"name": "r²SCAN linear response, with a classical Monte Carlo", "program": "The DFT code and UppASD 6.0.2"}, "notes": ["The spins are turned slightly, with all the electrons free to relax, and the energy is mapped on E = −Σ J e·e over pairs of unit vectors, so a positive J favours parallel spins.", "The Curie–Weiss temperature is much rougher than an ordering temperature, and can have the wrong sign where couplings compete.", "A coupling's neighbours are the number of such pairs that an atom of its first site has, on average.", "An element's sites are numbered as they come in the structure.", "The values leave out spin–orbit coupling.", "The remaining notes are on the crystal's structure and ground state.", "r²SCAN can give a metal moments that are too large, or that the real one lacks, and can choose the wrong order."], "caution": "Some of these results are doubtful; see the notes after them.", "values": {"curie_temperature_K": 117, "mean_field_temperature_K": 136, "curie_weiss_temperature_K": 136, "model_keeps_the_order": true, "magnon_bandwidth_meV": 182, "spin_wave_stiffness_meV_Å2": 741, "exchange_stiffness_pJ_per_m": 2.7, "mean_spins_with_what_they_induce_μB": {"Mn1": 0.28, "Mn2": 0.64}, "chief_couplings": [{"pair": "Mn1–Mn2", "distance_Å": 4.15, "neighbours": 8, "J_meV": 1.23}, {"pair": "Mn1–Mn2", "distance_Å": 7.19, "neighbours": 8, "J_meV": 0.24}, {"pair": "Mn1–Mn2", "distance_Å": 7.19, "neighbours": 8, "J_meV": 0.16}, {"pair": "Mn1–Mn1", "distance_Å": 4.15, "neighbours": 4, "J_meV": 1.03}, {"pair": "Mn1–Mn1", "distance_Å": 5.87, "neighbours": 4, "J_meV": 0.9}, {"pair": "Mn1–Mn1", "distance_Å": 5.87, "neighbours": 2, "J_meV": -0.08}, {"pair": "Mn2–Mn2", "distance_Å": 4.15, "neighbours": 4, "J_meV": 2.13}, {"pair": "Mn2–Mn2", "distance_Å": 5.87, "neighbours": 2, "J_meV": 5.02}, {"pair": "Mn2–Mn2", "distance_Å": 5.87, "neighbours": 4, "J_meV": 0.7}, {"pair": "Mn2–Mn2", "distance_Å": 7.19, "neighbours": 8, "J_meV": 0.54}]}, "structure": {"cell": {"a": 4.154, "c": 5.865}, "sites": [["Ti", "2g", 0, 0.5, 0.2452], ["Mn", "1a", 0, 0, 0], ["Mn", "1c", 0.5, 0.5, 0.5], ["Ru", "1b", 0.5, 0.5, 0], ["Ir", "1d", 0, 0, 0.5], ["Si", "2g", 0, 0.5, 0.7546]], "relaxed_in": "r²SCAN", "starting_structure": "a calculated one from the Open Quantum Materials Database"}, "ground_state": {"method": "r²SCAN", "program": "dft", "energy_above_hull_meV_per_atom": 103, "magnetic_order": "ferromagnetic"}, "notes_on_the_results": {"notes": ["In this calculation it is a metal. The moments on Ti (0.14 μB) and Ru (0.10 μB) count as induced, and not as spins. Induced moments are by Hirshfeld's partitioning.", "All of one atom's couplings add up to: Mn1 +21.1, Mn2 +42.1 meV. The model fades them out between 12 and 24 Å, and each sum is of the faded ones, though the chief couplings are given whole.", "In the model this order is stable against every small turn, so no spiral, canting or other order lies lower.", "Moments this small change their size as they turn, which the model leaves out, so the temperatures may be wrong by a factor of two or more.", "The magnons are from linear spin-wave theory without anisotropy. Their stiffness is the geometric mean of three principal values that run from 670 to 900 meV Å². The higher magnons would be broadened by the electrons' spin flips. The model holds these small moments at a fixed size, so its magnons may be far off.", "The response is on a k-mesh of 864 points, with a smearing of 0.1 eV.", "A metal's distant couplings converge slowly. In our test on 142 metals of up to 16 atoms, by the force theorem, a k-mesh 1.5 times as fine, with the couplings faded out by 36 Å, changed the mean-field temperature by a median 1%. It changed those stiffnesses and magnon speeds that we would give as values by a median 3%, and one in ten by over 14%, and it reversed the order's stability against small turns in 9 of the metals."]}, "run_times": {"this_property": ["r²SCAN single point (8 atoms, 150 k-points, spin-polarised, light settings): 11 s on 4 vCPUs (AMD EPYC).", "r²SCAN single point with exchange couplings (8 atoms, 864 k-points, spin-polarised): 8.9 min on 8 vCPUs (Intel Xeon).", "UppASD, classical Heisenberg Monte Carlo temperature scan with the model's ground state and spin waves (2 spins and 1,156 couplings per cell, supercells of some thousands of spins): 7.5 min on 2 vCPUs (Intel Xeon).", "Together these used 87 vCPU-minutes."]}}